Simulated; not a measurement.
{"material": "amorphous Ti₀.₈Nb₀.₂O₂.₁ on SiGe₃", "family": "amorphous insulators on silicon, germanium and other cubic channels", "design": {"channel": "SiGe3", "host": "Ti", "guest": "Nb", "share": 0.2, "nitrogen": 0}, "what": "one cell of amorphous Ti₀.₈Nb₀.₂O₂.₁", "formula": "Nb6Ti24O63", "method": "Quenched from the melt with the learned potential PET-MAD, which also gave the vibrations, and relaxed with its cell in r²SCAN (our DFT code). The gap with vibrations is from one snapshot, so its difference from the gap at rest is noisy. A gap is at Γ. It passes over one filled level for every 20 anions, and up to as many empty ones that are spread over fewer than ten atoms. The optical permittivity is from r²SCAN in VASP.", "check_against_measurements": {"summary": "This method failed its check, against internal photoemission from one group on 12 channels and photoemission from seven groups on silicon. Between channels, a change in the insulator's conduction edge over the channel's valence edge was 0.68 eV off (root mean square), where 0.5 was allowed and predicting no change gives 0.70. A change of insulator was 0.69 eV off for electrons, against 0.64, and 0.87 for holes, against 0.92. Without silica, both were about twice as far off as predicting no change. Against internal photoemission, the conduction edges of insulators other than silica lay 0.5 eV too low on silicon, on average, and 0.5 eV too high on germanium. Barriers for holes were 0.7 eV too high on average, and Al₂O₃'s and HfO₂'s on silicon 0.9 to 2.3 eV too high. Nine of the alloy channels weren't compared, SiGe among them. The channel's gap, which the barrier for electrons subtracts, is unchecked, as are the density, the permittivity and the bonds.", "properties": {}}, "caveats": ["By our own rule, a cell is partly crystallised if its cations' strongest Bragg peak is over half a perfect crystal's. Glassy ones have 0.15 to 0.4 of it, and some lie between.", "The hybrid's gaps of these glasses can miss those of real films by about 2 eV either way. Silica's is 9.9 eV against a measured 8.9 (Afanas'ev and Stesmans, 2000)."], "quench_ps": 14.4, "partly_crystallised": false, "density_g_cm3": 3.58, "optical_permittivity_zz": 4.769, "gap_ev": {"r2scan": 3.427, "hse06": 4.577, "dielectric_dependent_pbe0": 4.963, "dielectric_dependent_pbe0_with_vibrations": 4.696}, "cations": {"Nb": {"anions_around": 5.833, "median_bond_angstrom": 1.957}, "Ti": {"anions_around": 5.25, "median_bond_angstrom": 1.908}}, "largest_force_left_ev_angstrom": 0.044, "structure_from_learned_potential": {"lattice_angstrom": [[10.79, 0.0, 0.0], [0.0, 10.79, 0.0], [0.0, 0.0, 10.79]], "sites_fractional": [["O", 0.0411, 0.9894, 0.7274], ["Nb", 0.7711, 0.957, 0.5435], ["O", 0.3402, 0.111, 0.0057], ["O", 0.7151, 0.3066, 0.6174], ["O", 0.1357, 0.1221, 0.5395], ["O", 0.252, 0.586, 0.7931], ["O", 0.2216, 0.1188, 0.3208], ["O", 0.8928, 0.0375, 0.4456], ["Ti", 0.6353, 0.08, 0.2885], ["Ti", 0.3532, 0.0743, 0.2018], ["Ti", 0.6147, 0.5648, 0.4786], ["Ti", 0.9658, 0.496, 0.0808], ["O", 0.37, 0.9271, 0.5484], ["O", 0.6302, 0.5573, 0.3133], ["O", 0.0577, 0.4255, 0.2169], ["Ti", 0.0486, 0.4841, 0.3984], ["Ti", 0.9018, 0.0149, 0.8226], ["Nb", 0.1865, 0.0787, 0.9309], ["O", 0.967, 0.6274, 0.3549], ["O", 0.9739, 0.6639, 0.1053], ["O", 0.0011, 0.1817, 0.27], ["O", 0.397, 0.5867, 0.1316], ["O", 0.6334, 0.3981, 0.831], ["Nb", 0.6875, 0.5469, 0.9018], ["O", 0.5932, 0.9671, 0.5728], ["Ti", 0.4443, 0.2812, 0.0374], ["Ti", 0.1743, 0.9553, 0.6303], ["Ti", 0.8514, 0.7238, 0.7527], ["O", 0.6434, 0.1989, 0.3997], ["O", 0.5591, 0.3987, 0.094], ["O", 0.9297, 0.2978, 0.0301], ["O", 0.0147, 0.704, 0.7936], ["Ti", 0.9444, 0.1535, 0.1059], ["Ti", 0.5591, 0.5527, 0.161], ["O", 0.7945, 0.0579, 0.6788], ["Ti", 0.3214, 0.7582, 0.1546], ["O", 0.6866, 0.7132, 0.8247], ["O", 0.8012, 0.4954, 0.0229], ["Ti", 0.1668, 0.749, 0.8477], ["O", 0.4331, 0.8155, 0.0309], ["O", 0.9881, 0.0483, 0.9727], ["O", 0.2374, 0.6857, 0.9995], ["O", 0.2838, 0.9306, 0.1744], ["O", 0.186, 0.3495, 0.3907], ["Ti", 0.5637, 0.7982, 0.9411], ["O", 0.0657, 0.474, 0.9529], ["O", 0.8266, 0.5473, 0.7804], ["O", 0.4936, 0.6011, 0.8882], ["O", 0.636, 0.6612, 0.0543], ["O", 0.1315, 0.1709, 0.0864], ["Ti", 0.0072, 0.3394, 0.8612], ["O", 0.653, 0.9227, 0.0127], ["Ti", 0.6593, 0.0853, 0.0234], ["Ti", 0.8507, 0.4206, 0.6353], ["O", 0.554, 0.7208, 0.512], ["O", 0.4662, 0.0216, 0.3271], ["O", 0.7569, 0.5457, 0.5591], ["O", 0.5337, 0.1279, 0.1485], ["O", 0.5507, 0.1721, 0.6967], ["O", 0.0124, 0.9174, 0.2509], ["O", 0.5047, 0.9116, 0.8047], ["Nb", 0.494, 0.8655, 0.4311], ["Ti", 0.6877, 0.2419, 0.7918], ["O", 0.9389, 0.3989, 0.4896], ["O", 0.8528, 0.8655, 0.8514], ["Ti", 0.2496, 0.2405, 0.5089], ["Nb", 0.0561, 0.0286, 0.3769], ["Ti", 0.1795, 0.4946, 0.6651], ["O", 0.8594, 0.3009, 0.7808], ["Ti", 0.1637, 0.2728, 0.2299], ["O", 0.116, 0.8979, 0.477], ["O", 0.6739, 0.9273, 0.3686], ["O", 0.146, 0.5606, 0.5178], ["Ti", 0.3453, 0.5562, 0.944], ["O", 0.4306, 0.7763, 0.2998], ["O", 0.0275, 0.4343, 0.711], ["Ti", 0.5613, 0.2677, 0.5351], ["O", 0.5192, 0.427, 0.5145], ["O", 0.7698, 0.1048, 0.1622], ["O", 0.26, 0.3533, 0.6344], ["O", 0.409, 0.1844, 0.5162], ["O", 0.2262, 0.8148, 0.706], ["Nb", 0.4527, 0.0191, 0.6886], ["O", 0.8311, 0.8068, 0.5996], ["O", 0.1177, 0.22, 0.84], ["Ti", 0.0258, 0.7396, 0.2446], ["O", 0.1784, 0.9077, 0.9276], ["O", 0.3323, 0.2681, 0.1815], ["O", 0.2894, 0.0587, 0.7466], ["O", 0.7736, 0.1249, 0.901], ["O", 0.1854, 0.7086, 0.247], ["O", 0.3479, 0.3846, 0.9516], ["O", 0.5612, 0.1983, 0.9291]]}, "structure_after_r2scan": {"lattice_angstrom": [[10.785, 0.051, -0.029], [0.051, 10.722, -0.032], [-0.029, -0.032, 10.887]], "sites_fractional": [["O", 0.0374, 0.9861, 0.7233], ["Nb", 0.7713, 0.9581, 0.5442], ["O", 0.3431, 0.1122, 0.0054], ["O", 0.7154, 0.3043, 0.6188], ["O", 0.1347, 0.1229, 0.5399], ["O", 0.2517, 0.5844, 0.7946], ["O", 0.2236, 0.1194, 0.3236], ["O", 0.8944, 0.0346, 0.4472], ["Ti", 0.6369, 0.0771, 0.2883], ["Ti", 0.3541, 0.077, 0.2021], ["Ti", 0.612, 0.5617, 0.4753], ["Ti", 0.9653, 0.4957, 0.0828], ["O", 0.3702, 0.9262, 0.5466], ["O", 0.6306, 0.5579, 0.3118], ["O", 0.0579, 0.4263, 0.2203], ["Ti", 0.0502, 0.4856, 0.4021], ["Ti", 0.9008, 0.0162, 0.8207], ["Nb", 0.1887, 0.0796, 0.9326], ["O", 0.9691, 0.6311, 0.359], ["O", 0.9701, 0.6644, 0.1085], ["O", 0.0023, 0.1825, 0.2707], ["O", 0.3969, 0.5889, 0.1292], ["O", 0.6325, 0.3993, 0.8284], ["Nb", 0.6856, 0.5482, 0.9005], ["O", 0.5927, 0.9678, 0.5707], ["Ti", 0.4441, 0.2815, 0.0389], ["Ti", 0.1736, 0.9537, 0.6305], ["Ti", 0.8502, 0.7258, 0.7535], ["O", 0.6466, 0.1943, 0.4019], ["O", 0.5611, 0.3996, 0.0939], ["O", 0.9319, 0.2964, 0.0336], ["O", 0.0143, 0.7039, 0.7908], ["Ti", 0.9464, 0.1509, 0.1064], ["Ti", 0.5598, 0.5543, 0.1595], ["O", 0.7919, 0.0606, 0.6788], ["Ti", 0.3202, 0.7602, 0.1537], ["O", 0.685, 0.7148, 0.826], ["O", 0.8043, 0.4956, 0.0165], ["Ti", 0.1663, 0.7483, 0.8455], ["O", 0.4301, 0.8143, 0.0273], ["O", 0.9893, 0.0508, 0.9681], ["O", 0.2342, 0.6862, 0.9988], ["O", 0.283, 0.9333, 0.1714], ["O", 0.1871, 0.3494, 0.3916], ["Ti", 0.5612, 0.8021, 0.9384], ["O", 0.0654, 0.4748, 0.9565], ["O", 0.8244, 0.5483, 0.7762], ["O", 0.4929, 0.6026, 0.8872], ["O", 0.6361, 0.6603, 0.0526], ["O", 0.1334, 0.1652, 0.0909], ["Ti", 0.0065, 0.3409, 0.8624], ["O", 0.6496, 0.924, 0.0154], ["Ti", 0.6591, 0.0877, 0.0251], ["Ti", 0.8497, 0.4201, 0.6359], ["O", 0.5514, 0.7186, 0.5105], ["O", 0.4676, 0.0217, 0.3251], ["O", 0.7547, 0.5415, 0.5549], ["O", 0.5339, 0.1308, 0.1497], ["O", 0.5491, 0.1733, 0.698], ["O", 0.0133, 0.9188, 0.2511], ["O", 0.5053, 0.9146, 0.8032], ["Nb", 0.4941, 0.8647, 0.4298], ["Ti", 0.6871, 0.2413, 0.792], ["O", 0.9426, 0.3999, 0.4928], ["O", 0.851, 0.8674, 0.8536], ["Ti", 0.2506, 0.2379, 0.5084], ["Nb", 0.0577, 0.0294, 0.3774], ["Ti", 0.1801, 0.4923, 0.6671], ["O", 0.8598, 0.3002, 0.7829], ["Ti", 0.1629, 0.2743, 0.2325], ["O", 0.1196, 0.8979, 0.475], ["O", 0.6746, 0.9248, 0.3694], ["O", 0.1486, 0.56, 0.5212], ["Ti", 0.3457, 0.5579, 0.9453], ["O", 0.4302, 0.7774, 0.2979], ["O", 0.0287, 0.4338, 0.7143], ["Ti", 0.5627, 0.2645, 0.5355], ["O", 0.5172, 0.4234, 0.5098], ["O", 0.7707, 0.1047, 0.162], ["O", 0.2611, 0.3498, 0.635], ["O", 0.4106, 0.1799, 0.5176], ["O", 0.2265, 0.8117, 0.7047], ["Nb", 0.4522, 0.0204, 0.6854], ["O", 0.8287, 0.8058, 0.6003], ["O", 0.1199, 0.2213, 0.8432], ["Ti", 0.0257, 0.7397, 0.2459], ["O", 0.1805, 0.9087, 0.9245], ["O", 0.3313, 0.2691, 0.183], ["O", 0.2881, 0.0569, 0.7437], ["O", 0.7709, 0.1241, 0.9011], ["O", 0.1858, 0.707, 0.2439], ["O", 0.347, 0.3854, 0.9536], ["O", 0.561, 0.2016, 0.9311]]}, "run_times": ["r²SCAN and HSE06 on the channel's crystal in our DFT code (8 atoms): 227 s on 16 vCPUs (AMD EPYC).", "melt, quench and vibrations of the glass with PET-MAD, 6 runs (93 atoms): 1,350 to 1,424 s each on 4 vCPUs (AMD EPYC).", "r²SCAN relaxation of the glass in our DFT code, 6 runs (93 atoms): 85 to 488 s each on 16 vCPUs (AMD EPYC, Intel Xeon).", "levels of the glass in our DFT code, once with HSE06 and twice with dielectric-dependent PBE0, 6 runs (93 atoms): 209 to 400 s each on 16 vCPUs (AMD EPYC, Intel Xeon).", "melt and quench of the insulator on the channel with PET-MAD, 10 runs (228 atoms): 442 to 1,619 s each on 16 vCPUs (AMD EPYC, Intel Xeon).", "r²SCAN relaxation of the stack in our DFT code, 10 runs (228 atoms): 303 to 795 s each on 16 vCPUs (Intel Xeon)."]}